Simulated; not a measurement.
{"material": "amorphous Al₆₆La₃₄ oxide", "nominal_atomic_percent": {"Al": 26.4, "La": 13.6, "O": 60.0}, "how_its_cells_were_made": "The learned potential PET-MAD-S 1.6 cooled 6 melts of about 100 atoms (starting temperature 3300 to 3900 K) at 73 to 86 K/ps, with its pressure corrected to DFT's, to 45% of their starting temperature, and then to 300 K in a few ps. VASP, in r²SCAN+rVV10 without spin, then relaxed each glass's atoms and volume at 0 K. Springs kept the hot anions from pairing. So fast a quench leaves more disorder than a real glass has, and the composition may really crystallise or unmix.", "cell": "Number 5 of 6. One cell's values scatter about the glass's.", "atoms_in_the_cell": {"Al": 26, "La": 14, "O": 60}, "structure": {"method": "A learned potential's quench, last relaxed in r²SCAN+rVV10 by our DFT code.", "cubic_cell_side_angstrom": 10.919, "positions_angstrom": {"Al": [[0.17, 0.68, 10.03], [8.0, 0.56, 9.7], [5.56, 0.99, 8.07], [4.4, 10.45, 10.44], [0.48, 8.55, 10.78], [10.65, 7.78, 5.34], [5.65, 2.07, 0.25], [3.75, 1.96, 6.13], [6.36, 3.97, 9.32], [4.96, 4.99, 6.76], [6.24, 6.09, 3.14], [2.79, 8.06, 9.87], [8.05, 8.44, 4.34], [4.92, 6.76, 8.96], [0.99, 7.3, 7.56], [6.78, 9.07, 8.72], [8.44, 2.19, 2.88], [0.84, 1.41, 7.05], [7.56, 4.45, 1.1], [4.47, 7.61, 1.18], [5.55, 10.4, 5.19], [0.12, 2.18, 4.5], [5.55, 2.87, 3.51], [0.94, 2.85, 1.62], [5.33, 7.46, 5.83], [0.48, 4.3, 6.64]], "La": [[2.93, 3.29, 9.18], [2.91, 9.97, 7.49], [8.02, 2.72, 6.26], [8.08, 7.58, 0.48], [3.16, 0.95, 2.49], [3.03, 4.65, 4.17], [10.01, 3.79, 10.13], [2.77, 8.4, 4.11], [9.3, 10.05, 7.05], [9.88, 5.21, 3.66], [1.65, 5.89, 1.07], [8.17, 6.2, 7.16], [10.47, 10.0, 2.56], [6.65, 10.52, 2.28]], "O": [[5.42, 10.28, 8.9], [7.78, 5.39, 2.6], [3.73, 3.68, 6.64], [3.97, 6.83, 10.57], [10.17, 7.62, 7.14], [4.94, 4.93, 8.73], [7.45, 0.84, 7.96], [1.37, 4.7, 10.1], [4.14, 6.19, 5.51], [4.83, 9.37, 0.86], [3.7, 1.32, 7.95], [7.07, 2.22, 4.03], [0.96, 3.67, 5.02], [6.45, 7.32, 4.45], [0.82, 3.0, 7.82], [5.45, 1.94, 2.03], [6.84, 0.75, 0.07], [2.51, 3.55, 2.03], [3.49, 6.87, 2.52], [7.18, 9.97, 4.75], [0.67, 0.22, 8.34], [7.93, 4.07, 8.56], [4.61, 9.05, 5.9], [4.67, 10.49, 3.67], [3.53, 7.69, 8.27], [9.81, 9.29, 4.86], [8.97, 6.97, 4.93], [8.27, 8.7, 2.58], [2.94, 9.83, 9.76], [1.81, 10.03, 3.06], [7.47, 8.69, 7.16], [10.39, 1.28, 5.94], [0.93, 2.0, 0.04], [9.68, 4.53, 6.35], [2.16, 1.09, 5.93], [10.9, 10.18, 0.1], [6.03, 7.02, 1.66], [4.06, 1.18, 0.05], [5.78, 6.63, 7.28], [1.38, 8.47, 6.21], [1.33, 5.69, 7.13], [9.52, 1.42, 9.72], [6.51, 4.36, 6.18], [6.38, 7.6, 9.57], [1.06, 7.97, 9.19], [5.32, 4.6, 3.36], [6.15, 3.86, 0.19], [2.03, 8.16, 0.58], [9.5, 2.92, 4.06], [10.4, 7.49, 0.8], [5.65, 2.37, 9.21], [0.7, 1.64, 2.93], [10.85, 4.29, 1.62], [8.42, 5.41, 10.83], [0.69, 6.91, 4.06], [8.45, 3.01, 1.35], [8.78, 0.54, 2.52], [8.21, 9.7, 9.58], [4.05, 2.4, 4.35], [5.34, 0.9, 6.23]]}}, "density": {"method": "The volume that VASP's r²SCAN+rVV10 gave after the learned potential's quench.", "known_error": "It was 4% from the measured density (root mean square) in 45 oxide glasses and dense films.", "g_per_cm3": 4.6}, "thermal_conductivity": {"method": "Calculated by the harmonic theory of Allen and Feldman, in r²SCAN+rVV10 without spin, by our plane-wave PAW DFT code. That relaxed the cell's atoms again at its volume, to 0.003 eV/Å, and found its force constants by perturbation theory, at 500 eV and Γ. They were interpolated to 4×4×4 wavevectors, with the long-ranged forces of the Born charges. A mode's diffusivity sums its couplings to the others by the heat flux, and we gave that sum's delta function a Gaussian's standard deviation of 1.2 meV, which is four spacings of the lower half of the modes. The modes have Bose–Einstein statistics, and the structure is frozen at every temperature. Anharmonicity, the long free paths of sound waves, any electrons' heat and a film's interfaces are left out.", "known_error": "It usually reads low, and it failed its check on films. For about 55 bulk oxide glasses at room temperature, it gave a median 0.8 of the measured value, and 0.65 to 1.1 for eight in ten. About a quarter of those were measured as diffusivities, which we multiplied by our own heat capacities. For 19 oxide and nitride films the median was 0.8 too, but that range was 0.5 to 1.6, and it predicted the changes between one laboratory's films no better than assuming none. In–Zn and In–Ga–Zn oxides read 0.45 to 0.75, and no oxide of Hf or Zr could be checked. Other temperatures are nearly unchecked, and the cold values can be much lower still, as Si₃N₄'s was at 100 K.", "at_300_k_w_per_m_k": 0.867, "along_x_y_and_z_at_300_k_w_per_m_k": [0.838, 0.883, 0.88], "by_temperature_w_per_m_k": {"100 K": 0.397, "150 K": 0.571, "200 K": 0.702, "250 K": 0.798, "300 K": 0.867, "400 K": 0.956, "500 K": 1.01, "600 K": 1.04}}, "dielectric_response": {"method": "Perturbation theory in r²SCAN+rVV10 by our DFT code, on a shifted 2×2×2 mesh, with the ions' part from the harmonic modes at Γ. One soft mode can dominate that part in a cell.", "known_error": "These weren't themselves checked against measurements. In 356 oxide cells both constants were a median 2% above those of a method in VASP, whose static constant erred by about 25% against measured oxides. That one was 1.6 to 1.8 times too high for five of nine films with much La or Zr, and only 0.4 to 0.6 of the four highest measured constants, those of Nb₂O₅, SrTa₂O₆, LaLuO₃ and a bismuth borate.", "electronic_dielectric_constant": 3.4, "static_dielectric_constant": 16.5, "mean_born_charges_e": {"Al": 2.7, "La": 4.01, "O": -2.1}}, "run_times": ["r²SCAN+rVV10 relaxation, perturbation theory with a field and Allen–Feldman sums in our DFT code (100 atoms): 385 s on 16 vCPUs (AMD EPYC)."]}